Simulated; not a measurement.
{"formula": "Au4Ga", "space_group": "Cmmm", "property": "Mössbauer parameters", "of": {"nucleus": "197Au"}, "method": {"name": "r²SCAN", "program": "dft", "known_error": "Those of linear gold(I) were 11 to 38% too small, and those of square-planar gold(III) up to 1.9 mm/s off, most of all where the measured one is near zero."}, "notes": ["Spin–orbit coupling is left out, which can move the gradients at and beside Au. In our tests it moved some heavy elements' by next to nothing, and Bi's in Bi₂Se₃ by over half."], "structure": {"cell": {"a": 3.955, "b": 11.735, "c": 3.969}, "sites": [["Au", "4i", 0, 0.3475, 0], ["Au", "4j", 0, 0.1476, 0.5], ["Ga", "2a", 0, 0, 0]], "relaxed_in": "r²SCAN", "starting_structure": "a calculated one from the Alexandria database"}, "values": {"sites": {"Au1": {"isomer_shift_mm_per_s": null, "quadrupole_splitting_mm_per_s": 1.17, "Vzz_1e21_V_per_m2": 11.0, "asymmetry": 0.19, "Vzz_axis": "along b"}, "Au2": {"isomer_shift_mm_per_s": null, "quadrupole_splitting_mm_per_s": 0.98, "Vzz_1e21_V_per_m2": 9.16, "asymmetry": 0.18, "Vzz_axis": "along b"}}}, "ground_state": {"method": "r²SCAN", "program": "dft", "energy_above_hull_meV_per_atom": 23, "magnetic_order": "none"}, "notes_on_the_results": {"notes": ["The parameters are for atoms at rest. Velocities are for the γ ray of 77.3 keV. The splitting has the sign of eQVzz, for the ground level's tabulated quadrupole moment Q of +547 mb (Stone, IAEA, INDC(NDS)-0833, 2021). A site's number counts its element's sites in the structure's order.", "At Au1 the isomer shift comes out as +1.33 mm/s.", "At Au2 the isomer shift comes out as +1.11 mm/s.", "By Löwdin's projections in the DFT code, Au1's d orbitals hold 9.70 electrons, and dxy + dx²−y² − (dxz + dyz)/2 − dz² is −0.01, with z along the axis of Vzz; Au2's d orbitals hold 9.70 electrons, and dxy + dx²−y² − (dxz + dyz)/2 − dz² is −0.02, with z along the axis of Vzz. These counts move charge from anions to cations, so they compare only between sites with like neighbours, and to about 0.03 electron. A positive imbalance makes Vzz more positive, but uneven p orbitals, which aren't counted, often outweigh it.", "The isomer shift is against a source in Pt, from the density at the nucleus by a straight line that is fitted to the measured shifts of 12 sites. It misses those by nearly a fifth of their range, so the shift isn't given as a value."]}, "run_times": {"this_property": ["r²SCAN single point with electric field gradients (5 atoms, 4,200 k-points): 89 s on 4 vCPUs (Intel Xeon).", "r²SCAN single point with electric field gradients on a coarser k-mesh as a check (5 atoms, 2,112 k-points): 55 s on 4 vCPUs (Intel Xeon).", "r²SCAN single point (5 atoms, 972 k-points): 38 s on 4 vCPUs (Intel Xeon).", "Together these used 12 vCPU-minutes."]}}